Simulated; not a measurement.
{"formula": "Nd4Si2O7Se3", "space_group": "I4_1/amd", "property": "Bader charges", "method": {"name": "r²SCAN, with Bader's analysis of the density", "program": "our DFT code", "known_error": "In our tests on ten compounds of lanthanides with 4f in the core, our DFT code's charge on the lanthanide was 0.03 to 0.08 e higher than VASP's, and no other element's differed by more."}, "notes": ["Sites are numbered by element in the order of the structure's list, and are given only where an element's atoms differ by 0.05 e or more.", "A Bader charge is not an oxidation state: in a salt it's usually smaller, and in an alloy it also counts how the atoms share the space.", "Our own script averages the atoms' charges, and gives any maximum of the density on a bond between two like atoms of a non-metal or metalloid to those atoms.", "The remaining notes are on the crystal's structure and ground state.", "Nd is calculated as trivalent, with its 4f electrons held in the core, so their moment and levels are left out. Its PAW file is pslibrary's, regenerated with an added f projector that was set by agreement with VASP.", "The gap in r²SCAN is usually too narrow, but the 4f levels that are left out, above all Pr's and Tb's, can really lie inside a wide gap, and make the real one narrower still."], "values": {"mean_charges_e": {"Nd": 2.11, "Si": 3.31, "O": -1.61, "Se": -1.26}, "charges_of_unlike_sites_e": {"O1": -1.71, "O2": -1.59, "O3": -1.6}, "mean_basin_volumes_Å3": {"Nd": 17.3, "Si": 2.8, "O": 14.1, "Se": 30.9}}, "structure": {"origin_choice": 2, "cell": {"a": 12.124, "c": 14.471}, "sites": [["Nd", "16g", 0.1723, 0.4223, 0.875], ["Nd", "16h", 0, 0.0098, 0.334], ["Si", "16h", 0, 0.1258, 0.0938], ["O", "8e", 0, 0.25, 0.1393], ["O", "16h", 0, 0.0242, 0.1695], ["O", "32i", 0.1177, 0.1093, 0.0412], ["Se", "4a", 0, 0.75, 0.125], ["Se", "4b", 0, 0.25, 0.375], ["Se", "16f", 0.3535, 0, 0]], "relaxed_in": "r²SCAN", "starting_structure": "a calculated one from the Materials Project"}, "ground_state": {"method": "r²SCAN", "program": "our DFT code", "energy_above_hull_meV_per_atom": 0, "magnetic_order_without_4f_moments": "none"}, "run_times": {"this_property": ["Our DFT code, r²SCAN single point with Bader charges (64 atoms, 45 k-points): 76 s on 16 vCPUs (Intel Xeon)."]}}